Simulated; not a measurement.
{"formula": "Nb3W3Mo2", "space_group": "Immm", "property": "Bader charges", "method": {"name": "r²SCAN, with Bader's analysis of the density", "program": "our DFT code", "known_error": "In our tests on over 100 crystals, our DFT code's and VASP's mean charges of an element differed by 0.01 e in the median, and by about 0.3 e at most, in perchlorates, where our DFT code's match a calculation with all the electrons."}, "notes": ["Sites are numbered by element in the order of the structure's list, and are given only where an element's atoms differ by 0.05 e or more.", "A Bader charge is not an oxidation state: in a salt it's usually smaller, and in an alloy it also counts how the atoms share the space.", "Our own script averages the atoms' charges, and gives any maximum of the density on a bond between two like atoms of a non-metal or metalloid to those atoms.", "Electrons between the atoms, as in an electride, count as an atom's unless the density has a maximum there.", "The values leave out spin–orbit coupling."], "values": {"mean_charges_e": {"Nb": 0.6, "W": -0.46, "Mo": -0.21}, "charges_of_unlike_sites_e": {"Nb1": 0.54, "Nb2": 0.63, "W1": -0.56, "W2": -0.41}, "mean_basin_volumes_Å3": {"Nb": 14.5, "W": 18.4, "Mo": 16.5}}, "structure": {"cell": {"a": 4.525, "b": 4.543, "c": 12.82}, "sites": [["Nb", "2a", 0, 0, 0], ["Nb", "4j", 0.5, 0, 0.1269], ["W", "2c", 0.5, 0.5, 0], ["W", "4j", 0.5, 0, 0.3736], ["Mo", "4i", 0, 0, 0.2499]], "relaxed_in": "r²SCAN", "starting_structure": "a calculated one from the Alexandria database"}, "ground_state": {"method": "r²SCAN", "program": "our DFT code", "energy_above_hull_meV_per_atom": 15, "magnetic_order": "none"}, "run_times": {"this_property": ["Our DFT code, r²SCAN single point with Bader charges (8 atoms, 768 k-points): 43 s on 4 vCPUs (AMD EPYC)."]}}